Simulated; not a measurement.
{"formula": "Cu2SiS3", "space_group": "Cc", "property": "point defect", "of": {"defect": "Mg on Cu's site", "site": ["Cu", "4a", 0, 0.0875, 0]}, "method": {"name": "r²SCAN supercell at one k-point, searched from several starting structures in PBEsol, corrected for its size, and set against HSE06's band edges", "program": "VASP 6.6.1, with our DFT code for the band edges and the permittivity, and pydefect 0.10.1 for the correction", "known_error": "Twenty donors' levels were 0.15 eV from measured ones on average, but the seven deeper than 0.1 eV were 0.4 off and the worst 1.4; formation energies were 0.5 eV off for Schottky and Frenkel pairs, nearly all in halides, and a like calculation of neutral oxygen vacancies was 0.8 eV off."}, "notes": ["This Mg has its usual valence at a charge of +1, so at −2 and −3 the last electrons may be trapped on the host's atoms beside it. Only the nearest neighbours are listed, so longer bonds may be left out.", "The remaining notes are on the crystal's structure and ground state.", "r²SCAN puts Cu's and Ag's filled d levels too high, so such a compound's gap is typically 0.6 to 1.1 eV too narrow, and can close."], "caution": "Some of these results are doubtful; see the notes after them.", "values": {"stable_charges": null, "transition_levels": null, "formation_energy_with_fermi_level_at_valence_band_top_eV": null, "formation_energy_with_fermi_level_in_mid_gap_eV": null}, "structure": {"cell": {"a": 6.308, "b": 11.103, "c": 6.288, "beta": 108.32}, "sites": [["Cu", "4a", 0, 0.0875, 0], ["Cu", "4a", 0, 0.2549, 0.4969], ["Si", "4a", 0.0215, 0.4152, 0.0197], ["S", "4a", 0.3716, 0.4158, 0.1168], ["S", "4a", 0.3821, 0.2387, 0.6171], ["S", "4a", 0.387, 0.0758, 0.1442]], "relaxed_in": "r²SCAN", "starting_structure": "a calculated one from the Materials Project"}, "ground_state": {"method": "r²SCAN", "program": "our DFT code", "energy_above_hull_meV_per_atom": 6, "magnetic_order": "none"}, "notes_on_the_results": {"notes": ["Charges from +1 to −3 were calculated, in a supercell of 48 atoms whose images lie 9.6 Å apart. There, at one mean-value k-point, away from Γ, VASP relaxed 16 defect structures with PBEsol, and then, with r²SCAN, the best at each charge that the defect held. A relaxation stops, often at its first step in the second functional, once it is predicted to gain under 4 meV more in the first or 8 meV in the second, and that gain is counted. One that runs out of steps may have up to 50 meV left. The size correction (after Kumagai and Oba) uses a static permittivity of 9.0 to 10.7 by axis. Of two sites it is on the one that is lowest at a charge of +1, by 0.03 eV in PBEsol. Its other charges were started only there, and on another site its levels may differ.", "The band edges are HSE06's, by our DFT code, 2.5 eV apart. Aligned by the mean electrostatic potential, HSE06's valence-band top lies 0.72 eV below r²SCAN's, and its conduction-band bottom 0.11 eV above r²SCAN's, whose gap is 1.63 eV with the supercell's settings. Unless it is said below, a deep level stays put while those edges move, so its depth changes by that edge's shift.", "The defect's levels aren't settled, since at a charge of −3 the whole cell rearranged. Started from the same rearrangement, the perfect supercell gains nothing that matters in PBEsol, so the rearrangement is the defect's own, and reaches too far for this cell.", "The study goes on without counting those runs of the defect, so none of the numbers below is settled. As the Fermi level rises through the gap, the defect's charge goes from +1 to −2, then −3. (+1/−2) lies 1.88 eV above the valence-band top and 0.57 eV below the conduction-band bottom. It takes more than one electron at once (negative U), and there the charge 0 lies 0.06 eV higher with its electron self-trapped (and its self-interaction taken out) and −1 lies 0.25 eV higher. (−2/−3) lies 2.39 eV above the valence-band top and 0.07 eV below the conduction-band bottom. A missing state could only deepen the donor level.", "At a charge of +1, it has 4 S at 2.37 to 2.45 Å, where Cu had 4 S at 2.27 to 2.33 Å. At a charge of −2, with one unpaired electron and 56% of the atoms' spin on one Si and one S, it has 4 S at 2.38 to 2.41 Å, where Cu had 4 S at 2.27 to 2.33 Å, and one Si atom has moved 1.1 Å towards the defect's site. At a charge of −3, it has 4 S at 2.38 to 2.56 Å and 1 Si at 2.80 Å, where Cu had 4 S at 2.27 to 2.33 Å, and lies 0.6 Å off the site, and one Si atom has moved 1.1 Å towards the defect's site.", "Formation energy, not settled: 1.26 eV with the Fermi level in mid-gap (0.03 eV at the valence-band top and 0.70 eV at the conduction-band bottom), under the conditions of growth that favour the defect most, with chemical potentials, counted from the elements at 0 K, of −2.51 eV for Mg and −0.03 eV for Cu, in equilibrium with solid Cu₄Si from our own calculations, solid SiS₂ from the Materials Project and solid Mg₂SiS₄ from the Materials Project. These energies put the crystal 6 meV per atom above its competing phases of other formulas, which is within the functional's error, so it is taken as level with them, which narrows the chemical potentials' range or fixes them.", "At a charge of −2 the defect can capture a hole from the valence-band top, which frees 1.63 eV. Its luminescence isn't settled, since with the atoms held the charge of −1 came out below its relaxed state, so these numbers are only for information. The relaxation is −0.13 eV within the cell, and −0.16 eV with the correction for its size, which would put the emission's peak at 1.79 eV. This capture is at the level (−1/−2), 1.63 eV above the valence-band top and 0.83 eV below the conduction-band bottom. That isn't among the levels above, since the state at a charge of −1 misses being stable by 0.25 eV where it comes nearest. In that state, it has 4 S at 2.37 to 2.65 Å and 1 Si at 2.83 Å, where Cu had 4 S at 2.27 to 2.33 Å, and lies 0.6 Å off the site, and one S atom has moved 0.8 Å off its site.", "At a charge of −3 at least one starting structure didn't settle, or rearranged the whole cell, and is left out. That near the conduction-band bottom, and at so high a charge, (−2/−3) may not lie in the gap at all, given the error of the correction for the cell's size.", "These further numbers aren't settled. Another state at a charge of −3 isn't counted, since the whole cell rearranged. If it is counted, then by r²SCAN's own states, at +1, 0, −1, −2 and −3, without the trapped one, (−2/−3) lies 0.37 eV below the conduction-band bottom."]}, "run_times": {"this_property": ["Our DFT code, r²SCAN single point (12 atoms, 45 k-points): 6 s on 4 vCPUs (AMD EPYC 9R45).", "Our DFT code, HSE06 single point with band energies (12 atoms, 45 k-points, bands at 4 k-points): 86 s on 16 vCPUs (AMD EPYC).", "Our DFT code, r²SCAN single point with band energies (12 atoms, 108 k-points, bands at 4 k-points): 20 s on 4 vCPUs (AMD EPYC).", "Our DFT code, r²SCAN DFPT Γ-point phonons, permittivity and Born charges with their ground state (12 atoms, 80 k-points, further k-points of its own for the field's response): 86 s on 16 vCPUs (AMD EPYC).", "pydefect, finite-size charge corrections, 28 runs: 2 to 3 s each on 4 vCPUs, summing to 72 s.", "Its runs, timed or not, include those on the perfect crystal, and any on an element, but not those behind its hull of competing phases."]}}